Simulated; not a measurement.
{"formula": "HgTe", "space_group": "P3_221", "property": "point defect", "of": {"defect": "Sb on Te's site"}, "method": {"name": "HSE06 supercell at one k-point, with the atoms held where r²SCAN+rVV10 left them after a search in PBEsol, and corrected for its size", "program": "VASP 6.6.1, with our DFT code for the band gap and the permittivities, and pydefect 0.10.1 for the correction", "known_error": "Only two deep acceptors' levels were checked, which were 0.06 and 0.13 eV deeper than measured."}, "notes": ["Charges from +1 to −1 were calculated, in a supercell of 54 atoms whose images lie 13.0 Å apart. There, at one mean-value k-point, away from Γ, VASP relaxed eight defect structures with PBEsol, and then, with r²SCAN+rVV10, the best at each charge that the defect held. A relaxation stops, often at its first step in the second functional, once it is predicted to gain under 4 meV more in the first or 8 meV in the second, and that gain is counted. One that runs out of steps may have up to 50 meV left. The size correction (after Kumagai and Oba) uses a static permittivity of 28 to 42 by axis.", "Only the nearest neighbours are listed, so longer bonds may be left out.", "The remaining notes are on the crystal's structure and ground state.", "Without spin–orbit coupling, a narrow gap in r²SCAN+rVV10 of a compound of Sb, Te, Hg or Tl can be too wide as well as too narrow."], "values": {"host_band_gap_eV": 0.95, "stable_charges": [1, -1], "transition_levels": [{"charges": "+1/-1", "above_valence_band_eV": 0.24, "below_conduction_band_eV": 0.71}]}, "structure": {"cell": {"a": 4.558, "c": 10.284}, "sites": [["Hg", "3a", 0.3374, 0, "2/3"], ["Te", "3b", 0.4695, 0, "1/6"]], "relaxed_in": "r²SCAN+rVV10", "starting_structure": "a calculated one from the Materials Project"}, "ground_state": {"method": "r²SCAN+rVV10", "program": "our DFT code", "energy_above_hull_meV_per_atom": 9, "magnetic_order": "none"}, "notes_on_the_results": {"notes": ["VASP then ran HSE06 on three of the defect's structures and on the perfect cell, with the atoms held. Those are the states that were stable in r²SCAN or might become so, and the hybrid hasn't tested any other charge. The valence-band top is the perfect cell's highest level, moved by r²SCAN's step from its k-point to the true top, and the gap of 1.0 eV is HSE06's by our DFT code. These values leave out spin–orbit coupling, which narrows the ground state's gap by 0.04 eV.", "As the Fermi level rises through the gap, the defect's charge goes from +1 to −1. (+1/−1) lies 0.24 eV above the valence-band top and 0.71 eV below the conduction-band bottom. It takes more than one electron at once (negative U), and there the charge 0 lies 0.22 eV higher.", "Counting from the valence-band top, the study from r²SCAN+rVV10's energies, in the same gap, has (+1/−1) at 0.16 eV.", "At a charge of −1, it has 4 Hg at 2.70 to 2.90 Å, where Te had 4 Hg at 2.73 to 3.19 Å. At a charge of +1, it has 3 Hg at 2.71 to 3.21 Å and 1 Te at 2.90 Å, where Te had 4 Hg at 2.73 to 3.19 Å (of which 1 Hg is now 3.87 Å away), and lies 0.6 Å off the site, and one Hg atom has moved 1.0 Å off its site.", "The remaining notes are on the crystal's structure and ground state.", "The crystal lies 9 meV per atom above another structure of this formula, a measured one (COD 1537778) in space group F-43m."]}, "run_times": {"this_property": ["Our DFT code, r²SCAN single point, 2 runs (6 atoms): 9 s (75 k-points) and 18 s (243 k-points) on 4 vCPUs (Intel Xeon Platinum 8488C).", "Our DFT code, r²SCAN single point with band energies, 3 runs (6 atoms, 144 k-points): from 12 s (bands at 18 k-points) to 29 s (bands at 113 k-points) on 4 vCPUs, summing to 59 s.", "Our DFT code, HSE06 single point with band energies (6 atoms, 108 k-points, bands at 4 k-points): 56 s on 16 vCPUs (AMD EPYC).", "Our DFT code, r²SCAN DFPT Γ-point phonons, permittivity and Born charges with their ground state (6 atoms, 144 k-points, 576-point k-mesh for the density and further k-points of its own for the field's response): 76 s on 16 vCPUs (AMD EPYC).", "pydefect, finite-size charge corrections, 9 runs: 2 to 3 s each on 4 vCPUs (AMD EPYC), summing to 23 s.", "Its runs, timed or not, include those on the perfect crystal, and the semilocal search for the defect's structures."]}}